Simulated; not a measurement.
{"formula": "Mg2MnWO6", "space_group": "R3", "property": "surface energy and band edges", "of": {"face": "(2 0 -2 5)", "terminations": ["MnO, with O at 0.18 Å, MgWO (out of MgWO2) at 0.74 Å and O at 0.95 Å beneath it as cut", "O (out of MgWO2), with Mg at 0.78 Å beneath it as cut"]}, "method": {"name": "r²SCAN+U (U = 1.7 eV on Mn and 3 eV on W) on a slab", "program": "dft"}, "notes": ["The cut isn't flat, but goes round some atoms.", "The cut breaks 11.3 Mg–O (2.00 to 2.19 Å), 9.7 Mn–O (2.06 to 2.34 Å) and 1.6 W–O (1.99 Å) bonds per nm², for the two new faces together.", "The slab's two sides differ, so its energy and stress are their means, and any pair of numbers is in the order of the terminations.", "With a U, the d or f electrons at a face may have several states, and no other was sought.", "The slab is bare and stoichiometric. A learned potential (PET-OMat) chose its cut.", "The values leave out spin–orbit coupling.", "The remaining notes are on the crystal's structure and ground state.", "In our tests on oxides of divalent Mn or Ni, the gap in r²SCAN with a U was mostly too narrow, by up to 1.8 eV.", "With spin–orbit coupling a gap in r²SCAN+U is usually too narrow, so it needn't be nearer the real one than the gap without.", "r²SCAN+U can choose the wrong magnetic order, or give one to a crystal that really has none."], "caution": "Some of these results are doubtful; see the notes after them.", "structure": {"cell": {"a": 5.182, "c": 14.025}, "sites": [["Mg", "3a", 0, 0, 0], ["Mg", "3a", 0, 0, 0.4999], ["Mn", "3a", 0, 0, 0.2167], ["W", "3a", 0, 0, 0.7035], ["O", "9b", 0.0035, 0.6424, 0.4338], ["O", "9b", 0.0077, 0.291, 0.6093]], "relaxed_in": "r²SCAN+U (U = 1.7 eV on Mn and 3 eV on W)", "starting_structure": "a calculated one from the Materials Project", "slab": {"atoms": 100, "thickness_A": 17.5, "surface_cell": {"a": 5.18, "b": 12.25, "gamma": 102.2}}}, "values": {"mean_surface_energy_J_per_m2": null, "ionisation_energy_eV": null, "electron_affinity_eV": null}, "ground_state": {"method": "r²SCAN+U", "program": "dft", "energy_above_hull_meV_per_atom": 17, "magnetic_order": "antiferromagnetic"}, "notes_on_the_results": {"notes": ["As cut, the slab has an electric field inside, from a polar cut or from charge that passes between its sides, and it wasn't relaxed. Another termination of this face needn't have one. Such a field tilts a slab's levels, and makes its energy depend on its thickness. So its figures are unreliable, and none is given as a value."], "on_the_method": {"known_error": "None applies, since it gives no value."}}, "run_times": {"this_property": ["The learned potential PET-OMat, first guess at the structure, which DFT may not use (20 atoms): 14 s on 4 vCPUs (AMD EPYC).", "The learned potential PET-OMat, screening and relaxations of candidate slabs, 10 runs: from 7 s (at most 96 atoms) to 9.3 min (at most 200 atoms, 7 faces) on 16 vCPUs, summing to 24 min.", "r²SCAN+U single point, 21 runs (spin-polarised): from 17 s (20 atoms, 84 k-points) to 11 min (120 atoms, 44 k-points, cell with vacuum) on 16 vCPUs, summing to 77 min.", "r²SCAN+U single point, 4 runs (20 atoms, spin-polarised): from 34 s (56 k-points) to 45 s (72 k-points) on 4 vCPUs (Intel Xeon), summing to 2.5 min.", "r²SCAN+U single point, 3 runs (180 atoms, spin-polarised, cell with vacuum): from 13 min to 18 min (both of those: 28 k-points) on 32 vCPUs, summing to 44 min.", "r²SCAN+U relaxation in a fixed cell, 2 runs (spin-polarised, cell with vacuum): 5.1 min (120 atoms, 4 k-points, 6 steps) and 22 min (180 atoms, 6 k-points, 9 steps) on 16 vCPUs.", "r²SCAN+U single point with band energies (180 atoms, 8 k-points, bands at 17 k-points, spin-polarised, cell with vacuum): 12 min on 16 vCPUs (AMD EPYC).", "r²SCAN+U single point with band energies (20 atoms, 32 k-points, bands at 1 k-point, spin-polarised): 21 s on 4 vCPUs (Intel Xeon).", "HSE06 single point with band energies (20 atoms, 32 k-points, bands at 5 k-points, spin-polarised): 45 s on 16 vCPUs (AMD EPYC).", "HSE06 single point (120 atoms, 4 k-points, spin-polarised, cell with vacuum): 10 min on 16 vCPUs (AMD EPYC).", "Together these used 64 vCPU-hours.", "These runs were for 6 cuts of its faces together."]}}